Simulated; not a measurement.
{"material": "amorphous SiO₂/largely crystalline HfO₂ with an oxide layer of 50% Ca and 50% Mg", "family": "dipole layers between amorphous silica and largely crystalline hafnia", "design": {"dopant": "Mg", "codopant": "Ca", "share": 50}, "added_cations_1e14_per_cm2": {"Ca": 3.63, "Mg": 3.63}, "method": "Learned potentials made this structure. NEP89 quenched the two films, and PET-MAD relaxed them, and then, with every mass set to 25 u, melted the middle of the stack at 5000 K, held it at 3200 K for 4.5 ps, cooled it to 1400 K in 9 ps and then to 100 K, and relaxed it. r²SCAN at 500 eV (PAW, Γ point, dipole correction) then relaxed it for up to 12 steps, towards 0.12 eV/Å. Atoms tagged 0 stayed where the potentials put them, and those tagged 2 moved as one body. The undoped stacks' and crystalline oxides' values were calculated beforehand in the DFT code, with the same PAW files. A threshold shift is the vacuum step of a blank, which is the same stack with a layer of HfO₂, less this stack's.", "check_against_measurements": "This method missed its check: for six elements, differences between mean shifts were 0.32 V off, where 0.25 was allowed and predicting no change gives 0.44. That supports a large change's direction, and not its size. The other quantities are unchecked. No measured shift was compared for Ca.", "limits": "There is no silicon channel, gate metal or fixed charge, and the layer was put at the interface by hand. The potentials have no explicit long-range electrostatics. PET-MAD's energies favour large dipoles more than r²SCAN's do, so it probably exaggerates differences between layers. The slab's free faces can set its gap. The melt's height is fixed by an assumed volume for each oxide, which the added thickness mostly repeats.", "note": "This is one small glass. Its step scatters from glass to glass by 0.6 to 1.2 V, depending on the layer, so only the mean of many is a prediction. A state's shares are as the DFT code divides it among the atoms, and another division would give other shares.", "zero_of_the_shifts": "The blank only adds HfO₂ to HfO₂, which should shift nothing, yet its vacuum step lies 0.26 ± 0.05 V from that of the stack with no layer, for an unknown cause. So the zero of these shifts is unsure by about that much, and those from the blank were mostly more negative than the measured ones.", "threshold_shift_of_all_cells_V": {"mean": -0.598, "standard_error": 0.076, "cells": 128, "mean_from_the_stack_with_no_layer": -0.333}, "r2SCAN": {"vacuum_step_hafnia_less_silica_eV": -0.732, "slab_gap_eV": 4.012, "highest_filled_state_shares": {"O": 0.95, "Si": 0.0, "Hf": 0.05, "Ca": 0.0, "Mg": 0.0}, "lowest_empty_state_shares": {"O": 0.42, "Si": 0.0, "Hf": 0.57, "Ca": 0.01, "Mg": 0.0}, "threshold_shift_V": -0.234, "largest_force_left_eV_per_angstrom": 0.258, "dopants": {"Ca": {"effective_coordination_number": 4.63, "oxygen_bond_angstrom": 2.314, "share_of_its_oxygens_on_Si": 0.67, "share_of_its_oxygens_on_Hf": 0.61}, "Mg": {"effective_coordination_number": 3.85, "oxygen_bond_angstrom": 1.995, "share_of_its_oxygens_on_Si": 0.75, "share_of_its_oxygens_on_Hf": 0.38}}, "Si_O_Si_bridges": 38, "oxygens_on_one_Si": 20, "O_O_bonds": 0}, "HSE06_on_that_structure": {"vacuum_step_hafnia_less_silica_eV": -0.849, "slab_gap_eV": 5.068}, "structure_from_the_learned_potentials": {"cell_angstrom": [10.5, 10.5, 28.0], "elements": "O Si Si Si O O O Si O O O O O O O Si O O Si Si O O Si O O Si O O Si O Si O Si O Si O O O Si O O O O O Si Si O O O Si O O O O Si O O Si O O O O O Si O Si O Si Si Si O O O O Hf O O O Hf Hf O Hf O Hf Hf O O Hf O O O O Hf O O O O Hf Hf O O O Hf O O Hf O O O O Hf O Hf Hf O O Hf Hf Hf O O O O O O O O O Hf O O Hf Hf Hf Hf O O O O Hf O O O O O O O Ca Ca Ca Ca O Mg O O Mg O Mg Mg O", "tags": "0001010110010101001110110111000101111000000100001001010101111010110001011212121111122222121211121222222211212221121212112122121111212212112221111111111111111111", "positions_angstrom": [[7.743, 0.365, 5.417], [9.655, 6.299, 8.036], [7.18, 1.645, 6.292], [8.633, 6.11, 10.976], [1.966, 5.513, 5.619], [2.739, 3.926, 9.606], [10.245, 7.582, 7.251], [2.518, 9.367, 10.168], [4.055, 9.793, 10.332], [6.762, 8.245, 5.223], [7.498, 1.3, 7.87], [0.548, 2.653, 10.449], [8.402, 5.485, 7.385], [7.384, 7.941, 14.191], [0.429, 5.288, 7.957], [8.751, 0.651, 11.619], [3.124, 0.401, 6.643], [3.268, 7.054, 7.381], [0.376, 2.371, 15.762], [1.821, 3.533, 10.992], [6.994, 6.02, 10.833], [9.973, 4.476, 5.666], [5.512, 6.592, 11.056], [5.703, 8.146, 11.459], [5.882, 6.712, 7.21], [0.664, 5.49, 15.455], [9.066, 7.3, 12.07], [6.805, 10.035, 9.997], [1.796, 0.036, 7.513], [5.55, 1.588, 6.093], [4.544, 6.226, 7.968], [1.536, 0.117, 10.775], [3.195, 3.532, 8.06], [9.249, 6.653, 9.551], [4.112, 2.055, 15.785], [9.867, 1.163, 12.717], [1.167, 5.897, 17.019], [1.057, 1.199, 8.408], [6.973, 10.341, 8.419], [4.412, 6.795, 5.083], [4.245, 4.676, 7.586], [9.366, 8.758, 5.231], [4.045, 2.17, 8.169], [2.444, 2.617, 12.168], [7.913, 9.271, 5.812], [8.308, 4.665, 5.988], [7.144, 5.593, 5.184], [2.264, 9.379, 8.559], [4.452, 2.655, 14.298], [2.872, 6.86, 5.804], [5.365, 10.351, 8.061], [4.64, 6.503, 9.566], [7.734, 9.245, 7.46], [2.158, 7.952, 10.836], [6.051, 6.814, 5.598], [1.669, 5.012, 11.616], [7.751, 3.126, 5.962], [8.435, 8.414, 13.095], [9.51, 0.54, 10.161], [1.707, 6.119, 14.42], [0.691, 3.88, 15.221], [1.903, 3.441, 7.048], [9.212, 4.745, 11.465], [0.908, 4.65, 6.525], [4.428, 5.823, 11.947], [5.515, 9.707, 11.028], [0.64, 10.018, 6.542], [0.274, 8.526, 6.051], [4.538, 0.976, 7.211], [0.513, 1.127, 9.922], [1.712, 7.989, 5.413], [7.608, 1.789, 11.7], [1.209, 1.251, 14.942], [2.297, 5.802, 21.096], [9.436, 2.149, 18.791], [10.27, 2.307, 20.889], [9.267, 7.486, 17.987], [2.298, 9.303, 21.098], [5.624, 2.329, 18.727], [5.027, 5.711, 18.822], [5.385, 9.276, 17.556], [10.341, 5.757, 18.734], [0.271, 9.176, 16.461], [3.763, 9.302, 22.496], [6.428, 0.559, 21.394], [7.543, 2.31, 21.097], [5.015, 5.808, 20.912], [6.428, 7.556, 21.394], [9.235, 4.187, 18.401], [5.058, 0.556, 22.869], [8.162, 9.743, 12.193], [7.873, 4.059, 22.913], [0.331, 9.357, 18.581], [6.359, 4.189, 19.285], [3.94, 3.842, 18.808], [7.54, 9.308, 21.099], [2.834, 2.704, 16.536], [3.763, 2.301, 22.496], [9.02, 2.307, 22.477], [10.312, 7.557, 22.843], [7.872, 0.56, 22.912], [10.268, 5.806, 20.889], [3.762, 5.802, 22.494], [5.015, 9.307, 20.913], [1.011, 7.532, 19.269], [2.162, 9.88, 15.494], [2.615, 7.551, 22.912], [7.692, 9.151, 16.539], [2.615, 4.052, 22.912], [5.058, 7.553, 22.869], [1.183, 0.552, 21.377], [3.776, 7.435, 18.984], [2.861, 7.191, 17.187], [1.183, 4.052, 21.374], [1.909, 9.632, 13.583], [2.615, 0.551, 22.917], [6.122, 1.807, 13.302], [9.02, 5.806, 22.476], [2.372, 2.59, 18.501], [5.416, 2.381, 16.714], [10.313, 4.053, 22.845], [9.669, 6.106, 15.372], [10.31, 0.556, 22.844], [5.058, 4.055, 22.87], [1.049, 0.686, 19.291], [5.016, 2.309, 20.913], [9.053, 10.418, 18.661], [3.787, 1.123, 18.773], [4.108, 9.594, 18.939], [2.396, 9.324, 17.795], [2.298, 2.3, 21.098], [7.28, 9.22, 18.478], [1.182, 7.553, 21.374], [9.019, 9.306, 22.477], [9.155, 7.99, 15.949], [7.542, 5.807, 21.097], [9.327, 2.05, 15.486], [9.677, 8.925, 14.076], [7.873, 7.556, 22.911], [6.428, 4.058, 21.395], [10.268, 9.306, 20.889], [4.364, 5.936, 16.971], [1.189, 4.103, 19.296], [7.624, 2.155, 18.099], [7.003, 0.71, 14.6], [0.469, 2.25, 17.4], [6.499, 7.478, 19.263], [7.489, 3.131, 15.996], [5.711, 9.301, 15.278], [1.041, 7.679, 12.869], [3.148, 4.502, 13.474], [7.19, 3.412, 13.771], [1.459, 0.956, 12.88], [3.903, 0.446, 15.587], [6.233, 0.354, 19.338], [2.876, 6.126, 10.616], [3.316, 8.235, 15.584], [8.624, 3.329, 12.5], [9.002, 0.453, 14.463], [5.438, 0.178, 12.281]]}, "structure_after_r2SCAN": {"cell_angstrom": [10.5, 10.5, 28.0], "elements": "O Si Si Si O O O Si O O O O O O O Si O O Si Si O O Si O O Si O O Si O Si O Si O Si O O O Si O O O O O Si Si O O O Si O O O O Si O O Si O O O O O Si O Si O Si Si Si O O O O Hf O O O Hf Hf O Hf O Hf Hf O O Hf O O O O Hf O O O O Hf Hf O O O Hf O O Hf O O O O Hf O Hf Hf O O Hf Hf Hf O O O O O O O O O Hf O O Hf Hf Hf Hf O O O O Hf O O O O O O O Ca Ca Ca Ca O Mg O O Mg O Mg Mg O", "tags": "0001010110010101001110110111000101111000000100001001010101111010110001011212121111122222121211121222222211212221121212112122121111212212112221111111111111111111", "positions_angstrom": [[7.743, 0.365, 5.417], [9.655, 6.299, 8.036], [7.18, 1.645, 6.292], [8.673, 6.026, 10.877], [1.966, 5.513, 5.619], [2.752, 3.939, 9.593], [10.245, 7.582, 7.251], [2.692, 9.389, 10.129], [4.208, 9.863, 10.333], [6.762, 8.245, 5.223], [7.498, 1.3, 7.87], [0.636, 2.581, 10.562], [8.402, 5.485, 7.385], [8.094, 7.909, 14.455], [0.429, 5.288, 7.957], [9.075, 0.439, 11.748], [3.124, 0.401, 6.643], [3.268, 7.054, 7.381], [1.002, 2.553, 15.678], [1.925, 3.519, 11.014], [7.022, 5.994, 10.828], [9.973, 4.476, 5.666], [5.565, 6.618, 11.032], [5.762, 8.158, 11.485], [5.882, 6.712, 7.21], [1.328, 5.615, 15.469], [9.176, 7.0, 12.106], [6.9, 10.009, 9.989], [1.796, 0.036, 7.513], [5.55, 1.588, 6.093], [4.544, 6.226, 7.968], [1.772, 0.143, 10.775], [3.195, 3.532, 8.06], [9.221, 6.753, 9.504], [4.848, 2.311, 15.667], [10.194, 0.992, 12.82], [1.983, 6.064, 16.936], [1.057, 1.199, 8.408], [6.973, 10.341, 8.419], [4.412, 6.795, 5.083], [4.245, 4.676, 7.586], [9.366, 8.758, 5.231], [4.045, 2.17, 8.169], [2.674, 2.627, 12.122], [7.913, 9.271, 5.812], [8.308, 4.665, 5.988], [7.144, 5.593, 5.184], [2.264, 9.379, 8.559], [4.989, 2.892, 14.147], [2.872, 6.86, 5.804], [5.365, 10.351, 8.061], [4.685, 6.514, 9.55], [7.734, 9.245, 7.46], [2.38, 7.953, 10.754], [6.051, 6.814, 5.598], [1.736, 4.982, 11.64], [7.751, 3.126, 5.962], [8.961, 8.215, 13.137], [9.75, 0.334, 10.25], [2.24, 6.293, 14.369], [1.464, 4.027, 15.12], [1.903, 3.441, 7.048], [9.262, 4.586, 11.009], [0.908, 4.65, 6.525], [4.475, 5.854, 11.918], [5.653, 9.733, 11.064], [0.64, 10.018, 6.542], [0.274, 8.526, 6.051], [4.538, 0.976, 7.211], [0.656, 1.067, 9.965], [1.712, 7.989, 5.413], [7.988, 1.63, 11.651], [1.818, 1.387, 14.921], [3.31, 6.096, 20.891], [10.156, 2.461, 18.683], [11.283, 2.601, 20.684], [10.048, 7.921, 17.946], [3.31, 9.597, 20.894], [6.486, 2.599, 18.508], [5.787, 5.875, 18.653], [6.424, 9.533, 17.301], [11.193, 6.004, 18.605], [1.212, 9.223, 16.308], [4.776, 9.595, 22.291], [7.44, 0.852, 21.189], [8.556, 2.604, 20.892], [6.028, 6.102, 20.707], [7.44, 7.85, 21.19], [10.025, 4.496, 18.502], [6.071, 0.849, 22.664], [8.49, 9.518, 12.274], [8.886, 4.352, 22.708], [1.278, 9.652, 18.426], [7.244, 4.482, 19.052], [4.794, 4.059, 18.698], [8.553, 9.602, 20.894], [3.579, 2.914, 16.459], [4.776, 2.595, 22.291], [10.033, 2.601, 22.272], [11.325, 7.851, 22.639], [8.885, 0.854, 22.707], [11.281, 6.1, 20.684], [4.775, 6.096, 22.289], [6.028, 9.601, 20.708], [1.975, 7.789, 19.011], [2.951, 10.106, 15.378], [3.628, 7.845, 22.708], [8.888, 9.726, 16.29], [3.628, 4.346, 22.707], [6.071, 7.847, 22.665], [2.196, 0.846, 21.172], [4.715, 7.738, 18.818], [3.609, 7.473, 17.125], [2.196, 4.346, 21.17], [2.607, 9.816, 13.498], [3.628, 0.845, 22.712], [6.588, 1.891, 13.204], [10.033, 6.1, 22.272], [3.186, 2.771, 18.39], [6.189, 2.755, 16.49], [11.326, 4.347, 22.64], [10.277, 6.065, 15.647], [11.324, 0.85, 22.64], [6.071, 4.349, 22.666], [2.101, 0.951, 19.102], [6.029, 2.602, 20.708], [10.026, 10.783, 18.565], [4.74, 1.369, 18.576], [5.154, 9.833, 18.722], [3.336, 9.621, 17.647], [3.311, 2.594, 20.894], [8.305, 9.525, 18.259], [2.195, 7.847, 21.17], [10.032, 9.6, 22.272], [9.974, 8.142, 15.866], [8.555, 6.101, 20.893], [9.945, 2.364, 15.378], [10.392, 8.619, 13.855], [8.886, 7.85, 22.706], [7.44, 4.351, 21.19], [11.281, 9.6, 20.684], [5.058, 6.157, 16.843], [2.104, 4.409, 19.104], [8.446, 2.48, 17.806], [7.416, 0.78, 14.488], [1.165, 2.521, 17.309], [7.462, 7.873, 19.101], [8.224, 3.72, 15.767], [6.291, 9.381, 15.06], [1.813, 7.862, 12.918], [3.406, 4.458, 13.44], [7.787, 3.44, 13.601], [1.79, 0.98, 12.86], [4.668, 0.697, 15.486], [7.206, 0.637, 19.131], [2.921, 6.074, 10.578], [4.096, 8.43, 15.46], [9.112, 3.196, 12.222], [9.301, 0.637, 14.82], [5.713, 0.217, 12.311]]}, "run_times": ["melt and quench of 2 cells with the learned potential PET-MAD, 64 runs (160 atoms): 2,110 to 10,808 s each on 4 vCPUs (AMD EPYC, Intel Xeon).", "r²SCAN relaxation, 128 runs (160 atoms): 82 to 822 s each on 16 vCPUs (AMD EPYC, Intel Xeon).", "HSE06 single point, 4 runs (160 atoms): 378 to 899 s each on 16 vCPUs (AMD EPYC, Intel Xeon)."]}